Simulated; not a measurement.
{"formula": "Ba12Sr6Mg", "space_group": "R-3", "property": "relaxed structure and formation energy", "method": {"name": "r²SCAN", "program": "dft", "known_error": "On alloys and other crystals with few anions or none in our tests, it missed measured formation enthalpies by 0.05 eV per atom and volumes by 1.5% on average. Its competing phases and elements may have used any of our builds. Put on one zero, their energies agreed within 0.13 meV per atom in nine of ten, but about one magnetic run in fifty ended in another state."}, "notes": ["A learned potential took the relaxation's first steps, and DFT finished it. No distortion of lower symmetry was looked for, except any that an order of spins or orbitals brings, so the crystal may be unstable against one.", "The hull is built from a list of measured and predicted phases of these elements, in the same method. Most of those were relaxed by a learned potential and then loosely by DFT, which in a few left the potential's cell as it was.", "The states at the Fermi level are averaged over about 0.1 eV.", "A label such as Ba1 counts that element's sites, in the structure's order.", "The formation energy is relative to bcc Ba, fcc Sr (ferromagnetic in r²SCAN, unlike the real metal; the moments lower that metal by about 8 meV per Sr atom) and hcp Mg.", "Our list of phases has no other structure of this formula, so none was compared."], "caution": "Some of these results are doubtful; see the notes after them.", "values": {"formation_energy_eV_per_atom": 0.025, "energy_above_hull_meV_per_atom": 51, "cohesive_energy_eV_per_atom": 1.92, "band_gap_eV": 0.0, "states_at_fermi_level_per_eV_per_atom": 1.06, "unenhanced_sommerfeld_coefficient_mJ_per_K2_per_mol_of_atoms": 2.5, "density_g_per_cm3": 3.07, "volume_Å3_per_atom": 62.61, "magnetic_order": "ferromagnetic", "kind_of_order_is_decided_in_this_method": false, "net_moment_μB_per_formula_unit": 1.21, "dimensions_of_bonding": 3, "is_polar": false, "nearest_neighbours_Å": {"Sr–Mg": 4.0, "Ba–Mg": 4.22, "Ba–Ba": 4.26}, "neighbours": {"Ba1": "1 Mg at 4.22 Å, 5 Ba (4 at 4.26 to 4.32 and 1 at 4.86 Å) and 5 Sr at 4.33 to 4.62 Å", "Ba2": "7 Ba at 4.32 to 4.87 Å and 4 Sr at 4.41 to 4.58 Å", "Sr": "1 Mg at 4.00 Å, 2 Sr at 4.17 Å and 9 Ba at 4.33 to 4.62 Å [distorted icosahedron]", "Mg": "6 Sr at 4.00 Å and 6 Ba at 4.22 Å [icosahedron]"}, "lowest_mixture_of_other_formulas": [{"formula": "Ba13Sr2", "space_group": "P-1", "share_of_atoms": 0.716, "formation_energy_eV_per_atom": -0.022, "structure_is_from": "Alexandria"}, {"formula": "BaSr17", "space_group": "C2/m", "share_of_atoms": 0.205, "formation_energy_eV_per_atom": -0.006, "structure_is_by_analogy": true}, {"formula": "SrMg2", "space_group": "P6_3/mmc", "share_of_atoms": 0.079, "formation_energy_eV_per_atom": -0.111, "structure_is_from": "the Materials Project"}], "energy_above_that_mixture_meV_per_atom": 51}, "structure": {"cell": {"a": 15.015, "c": 18.278}, "sites": [["Ba", "18f", 0.041, 0.1826, 0.8139], ["Ba", "18f", 0.0641, 0.8531, 0.4099], ["Sr", "18f", 0.0436, 0.4458, 0.7041], ["Mg", "3a", 0, 0, 0]], "relaxed_in": "r²SCAN", "before_relaxation": {"source": "a calculated one from the Alexandria database", "space_group": "R-3", "cell": {"a": 14.716, "c": 18.168}, "sites": [["Ba", "18f", 0.0386, 0.1826, 0.8156], ["Ba", "18f", 0.0633, 0.8532, 0.4093], ["Sr", "18f", 0.042, 0.445, 0.7042], ["Mg", "3a", 0, 0, 0]]}}, "notes_on_the_results": {"notes": ["The magnetic order is undecided, since no other order was obtained on this structure. DFT often gives a metal weak moments that the real one lacks, so this one's may not be real.", "A distortion to a lower symmetry shifts atoms by up to 0.02 Å, which is averaged out in the structure that is given."]}, "run_times": {"relaxation_and_ground_state": ["The learned potential PET-MAD, first guess at the structure, which DFT may not use (19 atoms): 11 s on 4 vCPUs (AMD EPYC).", "r²SCAN single point, 14 runs: from 12 s (19 atoms, 32 k-points, light settings) to 6.6 min (38 atoms, 16 k-points, spin-polarised, light settings) on 16 vCPUs, summing to 38 min.", "r²SCAN relaxation, 14 runs: from 18 s (19 atoms, 32 k-points, 6 steps) to 28 min (38 atoms, 16 k-points, spin-polarised, 4 steps) on 16 vCPUs, summing to 2.2 h.", "r²SCAN single point with band energies (19 atoms, 108 k-points, bands at 146 k-points, spin-polarised): 31 min on 16 vCPUs (Intel Xeon).", "Together these used 53 vCPU-hours."]}}